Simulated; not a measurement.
{"formula": "GaVO4", "space_group": "Cmcm", "property": "point defect", "of": {"defect": "Gd on Ga's site"}, "method": {"name": "r²SCAN supercell at one k-point, searched from several starting structures in PBEsol, relaxed in VASP, given its energies by single points in our DFT code, corrected for its size, and set against HSE06's band edges, with the 4f electrons of Gd held in the core, as many as Gd³⁺ has, but only in VASP", "program": "VASP 6.6.1 for the supercells' structures, with our DFT code for their energies, our DFT code for the band edges and the permittivity, and pydefect 0.10.1 for the correction", "known_error": "This sort of defect wasn't checked systematically, but donors' levels deeper than 0.1 eV were 0.4 eV from measured ones on average, and anion vacancies' 0.6 eV; any level at which the 4f shell of Gd gains or loses an electron is missing, and so is any charge that needs one; formation energies were 0.5 eV off for Schottky and Frenkel pairs, nearly all in halides, and a like calculation of neutral oxygen vacancies was 0.8 eV off. All those tests but the oxygen vacancies' had VASP's energies for the supercells, and not our DFT code's. The cells weren't relaxed again in our DFT code, which would usually change the energies only slightly."}, "notes": ["Charges from +2 to −2 were calculated, in a supercell of 96 atoms whose images lie 11.2 Å apart. There, at one mean-value k-point, away from Γ, VASP relaxed 15 defect structures with PBEsol, and then, with r²SCAN, the best at each charge that the defect held. A relaxation stops, often at its first step in the second functional, once it is predicted to gain under 4 meV more in the first or 8 meV in the second, and that gain is counted. One that runs out of steps may have up to 50 meV left. The size correction (after Kumagai and Oba) uses a static permittivity of 8.9 to 12.8 by axis.", "O₂ is taken as no richer than at 1000 K and 1 bar, and all else is at 0 K.", "An electron that might trap itself beside it wasn't sought. Only the nearest neighbours are listed, so longer bonds may be left out. In such a compound of V, HSE06's gap may be too wide as well as too narrow, and the levels' depths err with it. The edges' error also passes into the formation energies of charged states, and of those with a shallow or localised carrier.", "The remaining notes are on the crystal's structure and ground state.", "In our tests on thirteen oxides of pentavalent V, the gap in r²SCAN was from 13% narrower than the measured one to 30% wider, and more often wider."], "caution": "Some of these results are doubtful; see the notes after them.", "structure": {"cell": {"a": 5.576, "b": 8.194, "c": 6.017}, "sites": [["Ga", "4a", 0, 0, 0], ["V", "4c", 0, 0.3579, 0.25], ["O", "8f", 0, 0.238, 0.0297], ["O", "8g", 0.2338, 0.9794, 0.25]], "relaxed_in": "r²SCAN", "starting_structure": "a calculated one from the Alexandria database"}, "values": {"host_band_gap_eV": 4.76, "stable_charges": null, "transition_levels": null, "formation_energy_with_fermi_level_at_valence_band_top_eV": {"0": 1.66}, "formation_energy_with_fermi_level_in_mid_gap_eV": 1.66, "growth_for_these_energies": {"favours_the_defect": "most", "chemical_potentials_from_elements_at_0_K_eV": {"Gd": -9.22, "Ga": -3.7}, "in_equilibrium_with": ["solid GdVO₄ from the Materials Project"]}}, "ground_state": {"method": "r²SCAN", "program": "our DFT code", "energy_above_hull_meV_per_atom": 0, "magnetic_order": "none"}, "notes_on_the_results": {"notes": ["Aligned by the mean electrostatic potential, HSE06's valence-band top lies 0.72 eV below r²SCAN's, and its conduction-band bottom 0.52 eV above r²SCAN's, whose gap is 3.52 eV with the supercell's settings. Unless it is said below, a deep level stays put while those edges move, so its depth changes by that edge's shift.", "The formation energies and levels are from single points in our DFT code with r²SCAN, at the same k-point, on the structures that VASP relaxed: the perfect cell's and the defect's at charges of +2 and 0. The elements' energies are our DFT code's too, as the chemical potentials are. The structures, the spins, the orbitals that decide which states count, the trapped hole's binding and the relaxation that follows a capture are VASP's. So are r²SCAN's own gap and band edges above, and the energy by which the perfect crystal traps a carrier, which therefore compares only roughly with the energies here. In our DFT code, Gd's seven 4f electrons are in the valence, with their spins parallel to any others.", "At a charge of 0, it has 6 O at 2.24 to 2.35 Å, where Ga had 6 O at 1.96 to 2.00 Å, and lies 0.4 Å off the site, and one O atom has moved 0.7 Å away from the defect's site. At a charge of +1 the defect has the localised hole. 55% of its orbital is on one O, with 9% on one V and 15% in all on two more O nearby. The first O's bond to V, of 1.64 Å, lengthens by 0.12 Å, and its bond to Gd, of 2.35 Å, lengthens by 0.15 Å.", "At a charge of +2 it or the atoms near it can rearrange, but the best such structure that was found misses being stable by 0.11 eV where it comes nearest: it has 8 O at 2.21 to 2.55 Å, where Ga had 6 O at 1.96 to 2.00 Å, and lies 0.8 Å off the site, and 3 O atoms have moved 0.7 to 1.0 Å off their sites.", "The following capture's numbers are only for information, and aren't settled, since the energy of one of its two charges isn't. At a charge of +1 the defect can capture an electron from the conduction-band bottom, which frees 4.48 eV. The atoms then move, by 2.4 amu^½ Å in mass-weighted distance, and give 0.90 eV to phonons, so the emission peaks at 3.58 eV. Of that relaxation, 0.25 eV is the correction for the cell's size, mostly for the ions' polarisation beyond it. The motion and its forces are only those within the cell. By the forces that set off that motion, the phonons' mean energy is 83 meV, and so the Huang–Rhys factor is 11. That makes the band 0.64 eV wide at half its height in the cold, and 0.67 eV at 300 K. The two states' parabolas cross 3.6 eV up, which is the classical barrier to capture without light. Any error in HSE06's gap passes into these energies.", "In VASP the 4f electrons of Gd are held in the core, so any band edge, level or trapping that they would bring is left out.", "A hole traps itself beside it by 0.28 eV, and in the perfect crystal by 0.16 eV, both by VASP, so the defect hardly binds it, and the energy and levels at a charge of +1 aren't counted.", "These numbers aren't settled, and are only for information. With the Fermi level at the valence-band top, the formation energy came out at 1.49 eV at a charge of +2 and 1.38 eV at +1. A localised carrier's energy is from an orbital of the distorted cell without it, and moves with its band edge from r²SCAN to HSE06. Counted from the valence-band top, the runs put the level (+1/0) at 0.28 eV.", "With two or more holes, this defect may have a lower structure than the search found, since the atoms around it can then bond or move in more ways than were tried. So the values that this is likeliest to change aren't given, and the others are for the structures that were found."]}, "run_times": {"this_property": ["Our DFT code, r²SCAN single point, 4 runs: from 12 s (12 atoms, 60 k-points) to 73 s (96 atoms, 1 k-point, spin-polarised) on 4 vCPUs (Intel Xeon), summing to 3.5 min.", "Our DFT code, HSE06 single point with band energies (12 atoms, 45 k-points, bands at 3 k-points): 28 s on 16 vCPUs (AMD EPYC).", "Our DFT code, r²SCAN single point with band energies (12 atoms, 180 k-points, bands at 4 k-points): 15 s on 4 vCPUs (Intel Xeon).", "Our DFT code, r²SCAN DFPT Γ-point phonons, permittivity and Born charges with their ground state (12 atoms, 60 k-points, further k-points of its own for the field's response): 12 s on 16 vCPUs (AMD EPYC).", "pydefect, finite-size charge corrections, 21 runs: 2 to 6 s each on 4 vCPUs (AMD EPYC), summing to 74 s.", "Its runs, timed or not, include those on the perfect crystal, and any on an element, but not those behind its hull of competing phases."]}}